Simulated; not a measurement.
{"defect": "a vacancy of O", "passivant": "F", "place": "1.2 Å into the amorphous Hf₀.₅Zr₀.₅O₂ from interface 1, amorphous Hf₀.₅Zr₀.₅O₂ under amorphous SiO₂", "stack": "amorphous Hf₀.₅Zr₀.₅O₂ on amorphous SiO₂", "series": ["the passivants of one O vacancy (at O222, a vacancy of O) in a stack of amorphous Hf₀.₅Zr₀.₅O₂ on amorphous SiO₂, by the passivant", "F, at the vacancy that O222 leaves in a stack of amorphous HfO₂ on amorphous SiO₂, and in stacks of the same bonding, by the share of Zr among Hf and Zr"], "model": "The clean cell has 225 atoms and is 11.0 × 11.0 Å in the plane. It repeats 12 Å of amorphous Hf₀.₅Zr₀.₅O₂ and 12 Å of amorphous SiO₂, with no vacuum. The periodic stack has 12 Å of amorphous Hf₀.₅Zr₀.₅O₂ and 12 Å of amorphous SiO₂, with two abrupt interfaces and no hydrogen. Both glasses were melted and quenched together, with walls to keep their cations from mixing, on the learned potential NEP89, and then annealed on the learned potential PET-MAD, while a restraint kept the layers from polarising along the normal. This one was chosen from 12 that r²SCAN relaxed, by their energies, gaps, built-in fields and odd coordinations. It was made with Hf, of which Zr then replaced half. r²SCAN aged it by keeping whichever of 483 local disturbances lowered it, and relaxed its atoms and its period at a fixed area. It is one model of many possible local structures.", "method": "Plane-wave PAW DFT in our DFT code, with waves that fade out about a cutoff of 510 eV and end at 561, the one k-point (¼, ¼, ¼) and 0.01 eV of Gaussian smearing. The meta-GGA r²SCAN and the screened hybrid HSE06 each relaxed all the atoms, at a fixed lattice. The learned potential PET-MAD, which knows no charge, relaxed 34 starts of the bare defect and 42 with the passivant, and proposed their forms. Rough neutral single points, and then the relaxed states' orbitals, suggested which charges could be stable with the Fermi level between about -0.8 and 6.7 eV on HSE06's scale below. No charge past ±4 was tried, nor past ±2 in a cell that differs from the clean one only by an O atom or an added H. r²SCAN relaxed the likeliest forms, and any that were built by rule, with the charge +2, +1 or 0 when bare and +1 or 0 with the passivant. In each charge that the bare defect or the passivated one held, it also relaxed any new form among the lowest two that another learned potential found from those forms and 32 or more distortions. For the bare and the passivated defect that search had two rounds, whose starts and forms are counted together, repeats included. The second had more and other distortions, and handed up to twice as many forms to r²SCAN. HSE06 relaxed the lowest of them, and further starts. Each charge's lowest state was then solved again with a free spin and a search for lower electronic states. A charge counts only if it stays at the defect, and its periodic images are removed by this study's own solution of Komsa and Pasquarello's model for layered dielectrics. The single points are only of the charges that HSE06 holds. So small a cell can't show a shallow level. A layer's band edges are calculated apart, in the same functional on a k-mesh, and lined up by the potential at its inner atoms. They are the bulk material's, and lack a thin layer's confinement, though a monolayer's are those of the lone sheet. A crystal's have r²SCAN's shift from spin–orbit coupling, which nothing else has, and a glass's lie in the tails of its bands. No energy has vibrations or temperature.", "known_errors": "Against 10 measured activation energies of H₂'s reaction with dangling bonds and of the H's loss, with zero-point terms, HSE06 was 0.35 eV off on average (16% of their size). That missed our marks, but beat predicting no change between like cases. The others' mean misses were: HISS 0.36 eV (17%), r²SCAN 0.39 eV (18%). At the Si and Ge of a channel, its barriers counted from H₂ in the gas were on average 0.33 eV too low (21%), and its energies to free an H atom 0.48 eV too high (18%). Some of the measured barriers count from H₂ dissolved in the oxide, which could move that first error by 0.1 eV (6%) either way. Those are all in Si, SiGe, SiC or SiO₂, and no other material's, passivant's or step's energy was checked. r²SCAN's anharmonic X–H stretches were on average 2.6% from 12 measured ones, some of them on free surfaces. That failed our check, as it did no better between like cases than predicting no change. Against 10 measured levels of dangling bonds at Si and SiC under SiO₂, HSE06 was 0.58 eV off on average (28% of the gap). That failed our check, as it did no better between like cases than predicting no change. On Si its +1/0 levels were on average 0.31 eV too low (28%), and its 0/−1 levels 0.13 eV too high (12%). On SiC those of a C adatom over a second-layer C, which may not be the measured centre, were 2.01 eV too high (62%). Against 46 measured levels of main-group defects in bulk crystals, placed in the middle of such stacks' channels, HSE06 gave a value for 43, and was 0.13 eV off on average (7% of the gap). That missed our marks, but beat predicting no change between like cases. Against 24 measured levels of transition metals placed likewise, HSE06 was 0.18 eV off on average (13% of the gap). That passed our check. Against 9 measured levels in insulators, which are less surely assigned, HSE06 gave a value for 7, and was 0.54 eV off on average (8% of the insulator's calculated gap), mostly too low. That missed our marks, but beat predicting no change between like cases. Against 36 measured valence offsets at insulators, HSE06 was 0.73 eV off on average (36% of their size), mostly too low. That missed our marks, but beat predicting no change between like cases. HSE06's isotropic hyperfine couplings were a median of 22% from 9 measured ones. That missed our marks, but beat predicting no change between like cases. A 4×4 k-mesh moved r²SCAN's formation energies of seven defects by up to 0.03 eV (about 1%) in a stack on Si that is 12 Å wide, and a Si vacancy's by 0.18 eV (about 5%) in one of 11 Å. The search for forms had one round unless the method says two, and it can miss a lower one, above all in a glass. After one round, a harder search put some charge over 0.1 eV lower in r²SCAN in 18 of 70 random defects, by 0.55 eV on average (19% of those formation energies) and up to 1.3. After two, a third round did so in 8 of 50 others, by 0.47 eV on average (23% of those formation energies) and up to 1.0. A state with fewer than two unpaired electrons had our DFT code's light search for lower electronic states, and its standard one lowered none of 180 such states. In 139 defects, VASP's r²SCAN levels on the same structures differed by 0.02 eV on average (0.8% of the first layer's HSE06 gap). In 73 cases drawn at random, a wider search from another seed found a passivated form over 0.1 eV lower in r²SCAN for 21, by up to 3.44 eV (74% of its binding energy). In 69 cases, VASP's r²SCAN binding energy on the same structures differed by 0.03 eV on average (0.5%).", "notes": ["Bare: In r²SCAN charge +2 lies 0.85 eV lower, by its relaxation alone, once the defect has moved to a site nearby, which isn't counted here.", "Bare: No vacancy was annealed. An ionic glass can close up around an ionised one, so charge +2 may reach lower forms, which would raise its levels. In two bulk cells of amorphous IGZO, anneals gained 0.5 to 0.9 eV, though much of that may have been the glass's own ageing.", "With the passivant: Other charges were tried only in r²SCAN, which gave none that HSE06 took up. This cell can't show a shallow level."], "conventions": "Edges, levels and orbitals count from each functional's own valence edge of amorphous Hf₀.₅Zr₀.₅O₂, where that layer comes nearest to the bare defect. A built-in field makes that edge vary with depth, which moves any energy that changes the charge. A binding energy is what it takes to remove the passivant, and a reaction energy is negative where passivation gives energy off. An energy at an edge or at mid-gap has the Fermi level there in amorphous Hf₀.₅Zr₀.₅O₂, and each defect in its lowest held charge. Atoms keep their numbers in the clean stack, added ones follow those, and z runs across the layers. Each near atom is at its periodic image nearest the defect, so a bond may cross the cell's edge. An IAO charge is an atom's charge in our DFT code's intrinsic atomic orbitals.", "band_edges_eV": {"HSE06": {"amorphous Hf₀.₅Zr₀.₅O₂": {"valence": 0.0, "conduction": 5.31}, "amorphous SiO₂": {"valence": -0.76, "conduction": 6.71}}, "HISS": {"amorphous Hf₀.₅Zr₀.₅O₂": {"valence": 0.0, "conduction": 6.11}, "amorphous SiO₂": {"valence": -0.87, "conduction": 7.67}}, "TASK": {"amorphous Hf₀.₅Zr₀.₅O₂": {"valence": 0.0, "conduction": 5.0}, "amorphous SiO₂": {"valence": -0.76, "conduction": 7.73}}, "r²SCAN": {"amorphous Hf₀.₅Zr₀.₅O₂": {"valence": 0.0, "conduction": 4.22}, "amorphous SiO₂": {"valence": -0.66, "conduction": 5.71}}}, "binding_energy_eV": {"against a free F atom": {"with both in charge +1": {"HSE06": 6.75, "HISS": 6.99, "r²SCAN": 7.03}, "at the valence edge": {"HSE06": 2.63, "HISS": 2.38, "r²SCAN": 3.81}, "at mid-gap": {"HSE06": 5.29, "HISS": 5.43, "r²SCAN": 5.92}, "at the conduction edge": {"HSE06": 5.2, "HISS": 5.25, "r²SCAN": 5.87}}}, "reaction_energy_at_mid-gap_eV": {"exchanging atoms with F₂ molecules": {"HSE06": -4.51, "HISS": -4.78, "r²SCAN": -5.07}, "from HF, giving off 1/2 H₂": {"HSE06": -1.61, "HISS": -1.74, "r²SCAN": -2.25}}, "effect on the gap of amorphous Hf₀.₅Zr₀.₅O₂": {"bare, it has a deep level in the gap; with the passivant, it has the charge +1 across the gap, as a fixed charge or an ionised donor": ["HSE06", "HISS", "r²SCAN"]}, "lowest_held_charges_as_the_Fermi_level_rises_through_that_gap": {"bare": {"HSE06": ["+2", "0"], "HISS": ["+2", "0"], "TASK": ["+2", "0"], "r²SCAN": ["+2", "0"]}, "passivated": {"HSE06": ["+1"], "HISS": ["+1"], "r²SCAN": ["+1"]}}, "charge_transition_levels_eV": {"bare": {"+2/+1, which are never the lowest together in HSE06": {"HSE06": 4.11, "HISS": 4.61, "TASK": 3.79, "r²SCAN": 3.22}, "+2/0": {"HSE06": 3.94, "HISS": 4.49, "TASK": 3.61, "r²SCAN": 3.14}, "+1/0, which are never the lowest together in HSE06": {"HSE06": 3.77, "HISS": 4.37, "TASK": 3.44, "r²SCAN": 3.06}}, "passivated": "No deep level was found."}, "agreement_of_the_functionals": {"spread_of_the_binding_energy_at_mid-gap": "0.63 eV, or 12% of HSE06's binding energy", "all_give_the_reaction_with_the_elements_one_sign": true, "all_give_one_effect_on_the_gap": true}, "bare_at_mid-gap_in_HSE06": [{"charge": "+2", "net_spin_moment_mu_B": 0, "atoms": [{"atom": "Hf24", "bonds_angstrom": {"O72": 1.947, "O191": 2.017, "O162": 2.036, "O195": 2.075, "O80": 2.076}, "iao_charge": 1.65, "iao_charge_in_the_clean_stack": 1.61}, {"atom": "Hf40", "bonds_angstrom": {"O46": 1.953, "O207": 2.058, "O114": 2.059, "O209": 2.078, "O198": 2.086}, "iao_charge": 1.69, "iao_charge_in_the_clean_stack": 1.68}, {"atom": "Hf20", "bonds_angstrom": {"O50": 1.998, "O195": 2.074, "O91": 2.1, "O69": 2.139, "O106": 2.15, "O109": 2.163}, "iao_charge": 1.52, "iao_charge_in_the_clean_stack": 1.57}, {"atom": "Zr3", "bonds_angstrom": {"O78": 1.927, "O80": 2.004, "O120": 2.026, "O79": 2.031, "O109": 2.173}, "iao_charge": 1.56, "iao_charge_in_the_clean_stack": 1.61}, {"atom": "O114", "bonds_angstrom": {"Hf40": 2.059, "Hf36": 2.072, "Zr25": 2.229}, "bond_angles_degrees": [102.7, 106.7, 108.6], "iao_charge": -0.8, "iao_charge_in_the_clean_stack": -0.82}, {"atom": "Hf10", "bonds_angstrom": {"O179": 1.926, "O215": 2.013, "O177": 2.016, "O91": 2.035, "O195": 2.383}, "iao_charge": 1.62, "iao_charge_in_the_clean_stack": 1.59}, {"atom": "O220", "bonds_angstrom": {"Zr17": 2.009, "Hf8": 2.127, "Zr25": 2.143}, "bond_angles_degrees": [105.3, 119.7, 122.9], "iao_charge": -0.79, "iao_charge_in_the_clean_stack": -0.8}, {"atom": "Zr17", "bonds_angstrom": {"O194": 1.951, "O220": 2.009, "O219": 2.037, "O56": 2.067, "O211": 2.113}, "iao_charge": 1.61, "iao_charge_in_the_clean_stack": 1.6}], "distances_across_the_defect_angstrom": {"Hf24–Hf20": 3.67, "Hf24–Hf40": 4.73, "Hf40–Hf20": 4.83}, "new_bonds_angstrom": {"Hf14–O171": 2.56, "Hf40–O209": 2.08}, "broken_bonds_angstrom": {"Zr3–O114": 3.23, "Hf10–O220": 3.08, "Zr17–O78": 3.18, "Zr33–O195": 3.03, "Hf40–O50": 3.15}, "largest_move_of_a_host_atom_angstrom": {"within 5 Å": 1.15, "beyond": 0.8}, "included_correction_for_periodic_images_eV": 0.15}], "passivated_in_HSE06": [{"charge": "+1", "net_spin_moment_mu_B": 0, "atoms": [{"atom": "F226", "bonds_angstrom": {"Hf24": 2.104, "Hf40": 2.203, "Hf20": 2.39}, "bond_angles_degrees": [101.5, 109.3, 138.3], "iao_charge": -0.47}], "new_bonds_angstrom": {"Hf20–F226": 2.39, "Hf24–F226": 2.1, "Hf40–F226": 2.2}, "largest_move_of_a_host_atom_angstrom": {"within 5 Å": 0.17, "beyond": 0.08}, "included_correction_for_periodic_images_eV": 0.03, "near_atoms_angstrom": {"F226": [0.0, 0.0, 0.0], "Hf24": [0.18, -2.09, 0.21], "Hf40": [-1.54, 1.55, 0.27], "O50": [-0.16, 2.03, -1.21], "Hf20": [1.14, 0.38, -2.06], "O195": [1.88, -1.38, -1.13], "O162": [-1.61, -1.74, 1.14], "O114": [-2.56, -0.02, -0.88], "O80": [-0.66, -2.34, -1.67], "O46": [-0.58, 2.28, 1.83], "O72": [1.42, -2.12, 1.7], "O91": [2.89, 0.97, -1.06], "O109": [-0.59, 0.06, -3.29], "O207": [-3.03, 0.75, 1.77], "O49": [1.0, 0.97, 3.41], "Zr3": [-2.16, -1.4, -2.74], "Hf36": [-3.71, -1.0, 0.66]}}], "higher_forms_with_the_passivant": {"charge +1": {"r²SCAN": [{"eV_higher": 0.43, "net_spin_moment_mu_B": 0, "new_bonds_angstrom": {"Zr3–O210": 2.32, "Hf6–O79": 2.18, "Hf10–O72": 2.09, "Hf20–F226": 2.36, "Zr23–O58": 2.72, "Hf24–O77": 2.28, "Hf24–F226": 2.25, "Zr35–O120": 2.54, "Hf36–O179": 2.07, "Hf40–F226": 2.36}, "broken_bonds_angstrom": {"Zr35–O43": 3.19, "Hf36–O162": 4.5}}]}}, "charges_tried_and_not_held_with_the_passivant": {"r²SCAN": {"0": "an electron lay in the stack's own empty states, wholly or in part"}}, "run_times": ["r²SCAN relaxation in our DFT code (225 atoms): 88 s on 16 vCPUs (AMD EPYC).", "search of the defect's forms with the learned potential PET-MAD, 4 runs (224 to 225 atoms): 142 to 505 s each on 16 vCPUs (AMD EPYC, Intel Xeon).", "r²SCAN single point with a search for lower states in our DFT code (225 atoms): 170 s on 16 vCPUs (AMD EPYC).", "r²SCAN rough single points on the proposed forms in our DFT code, 4 runs (224 to 225 atoms): 34 to 190 s each on 16 vCPUs (AMD EPYC, Intel Xeon, Intel Xeon 6975P-C).", "r²SCAN relaxation in our DFT code, 17 runs (224 to 225 atoms): 13 to 32 s each on one H100.", "relaxations with a learned potential, and not DFT, 8 runs (224 to 225 atoms): 7 to 15 s each on one shared H100.", "r²SCAN single point with a search for lower states in our DFT code, 4 runs (224 to 225 atoms): 14 to 21 s each on one H100.", "HSE06 relaxation in our DFT code (225 atoms): 561 s on 16 vCPUs (AMD EPYC).", "HSE06 single point with a search for lower states in our DFT code (225 atoms): 45 s on one H200.", "HSE06 relaxation in our DFT code, 6 runs (224 to 225 atoms): 19 to 42 s each on one H100.", "HSE06 single point with a search for lower states in our DFT code, 4 runs (224 to 225 atoms): 43 to 53 s each on one H100.", "HISS single point with a search for lower states in our DFT code, 4 runs (224 to 225 atoms): 60 to 66 s each on one H100.", "HISS single point with a search for lower states in our DFT code (225 atoms): 69 s on one H200.", "TASK single point with a search for lower states in our DFT code, 3 runs (224 atoms): 14 to 22 s each on one H100.", "TASK single point with a search for lower states in our DFT code (225 atoms): 179 s on 16 vCPUs (AMD EPYC)."]}